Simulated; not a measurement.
{"formula": "Bi6SiTe10", "space_group": "R-3m", "property": "band gap under pressure", "method": {"name": "r²SCAN+rVV10, from cells of slightly less and more volume with the shape and atoms relaxed, at 0 K", "program": "dft", "known_error": "In our tests of r²SCAN on nine mostly stiff crystals without moments, the gap's dE/d ln V was on average 1.0 eV from the measured one and its dE/dP 7 meV per GPa, though a soft crystal's error per GPa can be many times that."}, "notes": ["Its molecules, chains or layers are only weakly bound to one another, so the modulus, and any slope per GPa, is rough.", "The remaining notes are on the crystal's structure and ground state.", "Without spin–orbit coupling, the gap in r²SCAN+rVV10 of a compound of Pb, Bi or Po can be far wider than the real one, as it is in PbTe and Bi₂Te₃.", "With spin–orbit coupling a gap in r²SCAN+rVV10 is usually too narrow, so it needn't be nearer the real one than the gap without."], "caution": "Some of these results are doubtful; see the notes after them.", "structure": {"cell": {"a": 4.353, "c": 104.715}, "sites": [["Bi", "6c", 0, 0, 0.2368], ["Bi", "6c", 0, 0, 0.2984], ["Bi", "6c", 0, 0, 0.4692], ["Si", "3a", 0, 0, 0], ["Te", "6c", 0, 0, 0.0515], ["Te", "6c", 0, 0, 0.1162], ["Te", "6c", 0, 0, 0.181], ["Te", "6c", 0, 0, 0.3482], ["Te", "6c", 0, 0, 0.4133]], "relaxed_in": "r²SCAN+rVV10", "starting_structure": "a guess, made by putting other elements into another crystal's structure, and relaxing or resizing it with learned potentials"}, "values": {"gap_slope_with_pressure_meV_per_GPa": -142, "gap_slope_with_log_volume_eV": 4.12, "least_direct_gap_slope_with_log_volume_eV": 4.12, "hydrostatic_bulk_modulus_GPa": 29.0}, "ground_state": {"method": "r²SCAN+rVV10", "program": "dft", "energy_above_hull_meV_per_atom": 53, "band_gap_eV": 0.74, "band_gap_with_spin_orbit_eV": 0.0, "magnetic_order": "none"}, "notes_on_the_results": {"notes": ["With 2% less and more volume (steps of 0.02 in ln V), and the shape and atoms relaxed, the pressure changes by +0.64 and −0.52 GPa, which is a bulk modulus of 29.0 GPa. Each 1% of volume changes a by 0.19% and c by 0.62%.", "The r²SCAN+rVV10 gap changes by −82 meV when squeezed and by +83 meV when stretched, so dE/d ln V is 4.12 eV and dE/dP is −142.1 meV per GPa.", "The gap stays direct, so the least direct gap has nearly the same slope.", "Spin–orbit coupling closes the gap in r²SCAN+rVV10, so these values, which leave it out, may be far off."]}, "run_times": {"this_property": ["r²SCAN+rVV10 relaxation in a fixed cell, 7 runs (17 atoms, 100 k-points): from 15 s (1 step) to 26 s (5 steps) on 16 vCPUs (AMD EPYC), summing to 2.4 min.", "r²SCAN+rVV10 single point with band energies, 3 runs (17 atoms, 49 k-points): from 9 s (bands at 16 k-points) to 9 s (bands at 17 k-points) on 16 vCPUs (AMD EPYC), summing to 27 s.", "Together these used 45 vCPU-minutes."]}}